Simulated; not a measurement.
{"formula": "FeZrTe2", "space_group": "Pmna", "property": "electric field gradients and quadrupole couplings", "method": {"name": "r²SCAN+rVV10", "program": "dft", "known_error": "In our tests on 74 crystals, none a known magnet or with a U, 83 quadrupole couplings lay typically 10% from the measured ones, but small ones can be far off, and in four salts with nearly degenerate d orbitals Fe's Mössbauer splittings were mostly 1.6 to 3 times too large."}, "notes": ["The gradients are for atoms at rest. Vzz is the tensor's principal value of largest size. A coupling is the size of eQVzz/h, for the isotope's tabulated quadrupole moment Q (Stone, IAEA, INDC(NDS)-0833, 2021). A site's number counts its element's sites in the structure's order.", "Spin–orbit coupling is left out, which can move the gradients at and beside Te. In our tests it moved some heavy elements' by next to nothing, and Bi's in Bi₂Se₃ by over half.", "The gradients are those of the magnetic state, whose order, uneven filling of the orbitals or slight distortion can give a site a gradient or an asymmetry that the structure's symmetry forbids. Where it makes a site's atoms differ, the largest is given. An NQR line leaves out the hyperfine field of that order, which would split it.", "The remaining notes are on the crystal's structure and ground state.", "r²SCAN+rVV10 can give a metal moments that are too large, or that the real one lacks, and can choose the wrong order.", "r²SCAN puts the magnetic metals Cr, Fe and Co too low in energy beside many of their compounds, so this crystal's energy above the hull may be too high."], "caution": "Some of these results are doubtful; see the notes after them.", "values": {"sites": {"Fe": {"Vzz_1e21_V_per_m2": -6.17, "asymmetry": 0.2}, "Zr": {"Vzz_1e21_V_per_m2": 7.08, "asymmetry": 0.77, "Vzz_axis": "at 83° to its shortest bond (to Fe)", "isotope": "91Zr", "quadrupole_coupling_size_MHz": 30.1, "highest_NQR_line_MHz": 8.28}, "Te1": {"Vzz_1e21_V_per_m2": -10.5, "asymmetry": 0.76}, "Te2": {"Vzz_1e21_V_per_m2": 10.8, "asymmetry": 0.54}}}, "structure": {"cell": {"a": 8.321, "b": 7.412, "c": 6.651}, "sites": [["Fe", "4h", 0, 0.1449, 0.1494], ["Zr", "4e", 0.2791, 0, 0], ["Te", "4g", 0.25, 0.3303, 0.25], ["Te", "4h", 0, 0.2067, 0.7574]], "relaxed_in": "r²SCAN+rVV10", "starting_structure": "a calculated one from the Alexandria database"}, "ground_state": {"method": "r²SCAN+rVV10", "program": "dft", "energy_above_hull_meV_per_atom": 171, "magnetic_order": "antiferromagnetic"}, "notes_on_the_results": {"notes": ["At Fe, Te1 and Te2, a coarser mesh of k-points may change the gradient by up to a quarter, or by 0.04 × 10²¹ V/m² where it is small."]}, "run_times": {"this_property": ["r²SCAN+rVV10 single point with electric field gradients, 2 runs (32 atoms, spin-polarised): 5.2 min (105 k-points) and 6.4 min (140 k-points) on 16 vCPUs (Intel Xeon)."]}}